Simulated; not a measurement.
{"formula": "NaCuF4", "space_group": "Cmc2_1", "property": "refractive index and optical absorption", "method": {"name": "r²SCAN by independent particles, moved to HSE06's gap, without excitons, local fields, phonons or spin–orbit coupling", "program": "dft", "known_error": "We have no test on magnets, and in our tests on 54 other crystals with direct gaps over 1.2 eV, it missed the refractive index measured below the gap by 3% on average."}, "notes": ["The onsets share the error of HSE06's gap. In our tests on 44 magnetic insulators of 3d metals, HSE06 missed the measured gap, mostly an edge of absorption, by 0.7 eV on average, and was usually too wide.", "The remaining notes are on the crystal's structure and ground state.", "r²SCAN can choose the wrong magnetic order, or give one to a crystal that really has none."], "caution": "Some of these results are doubtful; see the notes after them.", "values": {"refractive_index_at_long_wavelengths": 1.74, "electronic_permittivity": 3.04, "refractive_index_at_589_nm": 1.84, "refractive_index_at_589_nm_by_polarisation": {"along a": 1.95, "along b": 1.77, "along c": 1.78}, "birefringence_at_long_wavelengths": 0.134, "birefringence_at_589_nm": 0.183, "abbe_number": 9.9, "onset_of_direct_absorption_at_1_per_μm_eV": 3.63, "onset_above_band_gap_eV": 0.01, "onset_of_direct_absorption_at_10_per_μm_eV": 3.91, "direct_absorption_at_589_nm_per_μm": 0, "efficiency_of_an_ideal_solar_cell_0.5_μm_thick_by_direct_absorption_percent": 0.8}, "structure": {"cell": {"a": 3.764, "b": 14.806, "c": 5.297}, "sites": [["Na", "4a", 0, 0.1823, 0], ["Cu", "4a", 0, 0.413, 0.0413], ["F", "4a", 0, 0.0875, 0.5501], ["F", "4a", 0, 0.3099, 0.2411], ["F", "4a", 0, 0.3414, 0.7569], ["F", "4a", 0, 0.4791, 0.351]], "relaxed_in": "r²SCAN", "starting_structure": "a calculated one from the Alexandria database"}, "ground_state": {"method": "r²SCAN", "program": "dft", "energy_above_hull_meV_per_atom": 0, "magnetic_order": "antiferromagnetic"}, "notes_on_the_results": {"notes": ["Every transition is moved up by 2.03 eV, which makes the least direct gap 3.63 eV, as in HSE06. That is also its band gap, to within 0.02 eV.", "The transition across r²SCAN's least direct gap is weak: its Kane energy 2|p|²/m is 0.05 eV, as a mean over polarisations (0.00 along a, 0.00 along b and 0.15 along c). No transition at that point up to 3.0 eV higher has a mean Kane energy of 1 eV.", "Some polarisation reaches 1 per μm at 3.63 eV, and at 3.71 eV all of them do, a spread of 0.09 eV. By axis, it is first reached at 3.71 eV along a, 3.71 eV along b and 3.63 eV along c.", "Up to 11 eV, the mean ε₂, smoothed by 0.1 eV, has peaks of 8.0 at 4.3 eV and 1.9 at 6.5 eV.", "The shift exceeds the gap that it corrects, so the strength of the absorption near the edge is uncertain. Where that absorption is strong, the index is uncertain too, even at long wavelengths. In a magnet one shift for all transitions is crude, and those within an ion's own shell, which colour many such crystals, are missing.", "The remaining notes are on the crystal's structure and ground state.", "Without a U, the gap in r²SCAN of a compound with moments on an open d shell can be several times too narrow."]}, "run_times": {"this_property": ["HSE06 single point with band energies (24 atoms, 24 k-points, bands at 8 k-points, spin-polarised): 3.2 min on 16 vCPUs (Intel Xeon).", "r²SCAN single point with independent-particle optics (24 atoms, 128 k-points, 179 bands, k·p interpolation between the k-points, spin-polarised): 2.7 min on 16 vCPUs (Intel Xeon).", "r²SCAN single point with independent-particle optics (24 atoms, 128 k-points, 1 k-point for the optics, 34 empty bands, spin-polarised): 54 s on 16 vCPUs (Intel Xeon).", "Together these used 1.8 vCPU-hours."]}}